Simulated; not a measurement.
{"formula": "SrCaMg4Pt2", "space_group": "Amm2", "property": "Bader charges", "method": {"name": "r²SCAN, with Bader's analysis of the density", "program": "our DFT code", "known_error": "In our tests on over 100 crystals, our DFT code's and VASP's mean charges of an element differed by 0.01 e in the median, and by about 0.3 e at most, in perchlorates, where our DFT code's match a calculation with all the electrons."}, "notes": ["Sites are numbered by element in the order of the structure's list, and are given only where an element's atoms differ by 0.05 e or more.", "A Bader charge is not an oxidation state: in a salt it's usually smaller, and in an alloy it also counts how the atoms share the space.", "Our own script averages the atoms' charges, and gives any maximum of the density on a bond between two like atoms of a non-metal or metalloid to those atoms.", "Electrons between the atoms, as in an electride, count as an atom's unless the density has a maximum there.", "The values leave out spin–orbit coupling."], "structure": {"cell": {"a": 8.092, "b": 4.294, "c": 10.95}, "sites": [["Sr", "2a", 0, 0, 0], ["Ca", "2b", 0.5, 0, 0.109], ["Mg", "4c", 0.1937, 0, 0.7184], ["Mg", "4c", 0.3138, 0, 0.3896], ["Pt", "2a", 0, 0, 0.2842], ["Pt", "2b", 0.5, 0, 0.8234]], "relaxed_in": "r²SCAN", "starting_structure": "a calculated one from the Open Quantum Materials Database"}, "values": {"mean_charges_e": {"Sr": 1.27, "Ca": 1.35, "Mg": 1.08, "Pt": -3.47}, "charges_of_unlike_sites_e": {"Pt1": -3.34, "Pt2": -3.6}, "mean_basin_volumes_Å3": {"Sr": 21.1, "Ca": 16.4, "Mg": 13.4, "Pt": 49.6}}, "ground_state": {"method": "r²SCAN", "program": "our DFT code", "energy_above_hull_meV_per_atom": 10, "magnetic_order": "none"}, "run_times": {"this_property": ["Our DFT code, r²SCAN single point with Bader charges (8 atoms, 432 k-points): 35 s on 4 vCPUs (AMD EPYC)."]}}